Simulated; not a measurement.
{"formula": "CaY2Pd", "space_group": "Cmcm", "property": "a calculation that gave no result", "of": {"calculation": "magnetocrystalline anisotropy", "settings": {"functional": "r2SCAN", "self-consistent": false}}, "method": {"name": "magnetocrystalline anisotropy, for the crystal as relaxed in r²SCAN", "program": "dft"}, "notes": ["The remaining notes are on the crystal's structure and ground state.", "r²SCAN can give a metal moments that are too large, or that the real one lacks, and can choose the wrong order."], "caution": "The crystal's structure or ground state is in some doubt; see the notes after the results.", "structure": {"cell": {"a": 3.904, "b": 12.59, "c": 9.486}, "sites": [["Ca", "4c", 0, 0.0722, 0.25], ["Y", "8f", 0, 0.3558, 0.0619], ["Pd", "4c", 0, 0.7623, 0.25]], "relaxed_in": "r²SCAN", "starting_structure": "a calculated one from the Alexandria database"}, "ground_state": {"method": "r²SCAN", "program": "dft", "energy_above_hull_meV_per_atom": 67, "magnetic_order": "ferromagnetic", "kind_of_order_is_decided_in_this_method": false}, "notes_on_the_results": {"notes": ["The anisotropy is not settled, since the spins' response to spin–orbit coupling could not be solved.", "The remaining notes are on the crystal's structure and ground state.", "The magnetic order is undecided, since a rougher run with opposed spins, which are slight within the atomic spheres, ended near or below parallel spins and wasn't followed up."]}, "run_times": {"this_calculation": ["r²SCAN single point with force-theorem magnetic anisotropy, stopped by an error (8 atoms, 192 k-points, spin-polarised): 89 s on 16 vCPUs (Intel Xeon)."]}}